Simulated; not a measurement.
{"formula": "BaAgF4", "space_group": "Cmcm", "property": "relaxed structure and formation energy", "method": {"name": "r²SCAN", "program": "dft", "known_error": "On oxides and halides in our tests, it missed measured formation enthalpies by 0.07 eV per atom and volumes by 1% on average. Its competing phases and elements may have used any of our builds. Put on one zero, their energies agreed within 0.13 meV per atom in nine of ten, but about one magnetic run in fifty ended in another state."}, "notes": ["A learned potential took the relaxation's first steps, and DFT finished it. No distortion of lower symmetry was looked for, except any that an order of spins or orbitals brings, so the crystal may be unstable against one.", "The hull is built from a list of measured and predicted phases of these elements, in the same method. Most of those were relaxed by a learned potential and then loosely by DFT, which in a few left the potential's cell as it was.", "In our tests the cohesive energies of 22 transition metals missed by 0.4 eV per atom on average, and a compound carries its elements' errors in proportion.", "The states at the Fermi level are averaged over about 0.1 eV.", "A label such as F1 counts that element's sites, in the structure's order.", "The formation energy is relative to fcc Ag, bcc Ba and F₂ molecules."], "caution": "Some of these results are doubtful; see the notes after them.", "structure": {"cell": {"a": 4.49, "b": 15.529, "c": 5.819}, "sites": [["Ag", "4c", 0, 0.0972, 0.25], ["Ba", "4c", 0, 0.3391, 0.25], ["F", "4a", 0, 0, 0], ["F", "4c", 0, 0.602, 0.25], ["F", "8f", 0, 0.1956, 0.5158]], "relaxed_in": "r²SCAN", "before_relaxation": {"source": "a calculated one from the Alexandria database", "space_group": "Cmcm", "cell": {"a": 4.558, "b": 15.387, "c": 5.993}, "sites": [["Ag", "4c", 0, 0.0976, 0.25], ["Ba", "4c", 0, 0.3403, 0.25], ["F", "4a", 0, 0, 0], ["F", "4c", 0, 0.5996, 0.25], ["F", "8f", 0, 0.1955, 0.5183]]}}, "values": {"formation_energy_eV_per_atom": -2.7, "energy_above_hull_meV_per_atom": 64, "cohesive_energy_eV_per_atom": 4.1, "band_gap_eV": 0.0, "states_at_fermi_level_per_eV_per_atom": 0.26, "unenhanced_sommerfeld_coefficient_mJ_per_K2_per_mol_of_atoms": 0.6, "density_g_per_cm3": 5.26, "volume_Å3_per_atom": 16.91, "magnetic_order": "none", "dimensions_of_bonding": 3, "is_polar": false, "nearest_neighbours_Å": {"Ag–F": 2.1, "Ba–F": 2.68}, "neighbours": {"Ag": "6 F (2 at 2.10, 2 at 2.18 and 2 at 2.25 Å) [AgF₆ octahedron]", "Ba": "8 F (4 at 2.68, 2 at 2.71 and 2 at 3.05 Å)", "F1": "2 Ag at 2.10 Å (180° apart)", "F2": "2 Ag at 2.25 Å (176° apart) and 2 Ba at 3.05 Å", "F3": "1 Ag at 2.18 Å and 3 Ba (2 at 2.68 and 1 at 2.71 Å)"}, "shortest_distances_of_other_pairs_Å": {"Ag–Ba": 3.76}, "lowest_mixture_of_other_formulas": [{"formula": "AgF2", "space_group": "Pbca", "share_of_atoms": 0.5, "formation_energy_eV_per_atom": -1.328, "structure_is_from": "the Materials Project"}, {"formula": "BaF2", "space_group": "Fm-3m", "share_of_atoms": 0.5, "formation_energy_eV_per_atom": -4.183, "structure_is_from": "the Materials Project"}], "energy_above_that_mixture_meV_per_atom": 56}, "notes_on_the_results": {"notes": ["Through its 6 F, Ag shares edges with 5 Ba, and corners with 4 Ag (Ag–F–Ag 176 to 180°). Through its 8 F, Ba shares edges with 5 Ag and 6 Ba, and corners with 2 Ba.", "The crystal lies 64 meV per atom above another structure of this formula, one from OQMD in space group I4/mcm. That structure has a formation energy of −2.764 eV per atom and 17.7 Å³ per atom, and is listed with 12 atoms in its primitive cell. On its own mesh of k-points, that structure's gap is 1.1 eV in r²SCAN (a full calculation may find another magnetic order, and a gap that differs by about 1 eV).", "No lower state came from starting with parallel or opposed spins. The first, coarse run had moments, which died in the relaxation.", "Its electrons could fill whole bands, but these overlap the next by at least 0.88 eV.", "By the formula's charges, there are holes on its Ag or its anions, which r²SCAN may spread too far. So the real crystal may have moments or a gap, as most other salts with such holes do in our calculations."]}, "run_times": {"relaxation_and_ground_state": ["The learned potential PET-MAD, first guess at the structure, which DFT may not use (12 atoms): 13 s on 4 vCPUs (AMD EPYC).", "r²SCAN single point, 7 runs (12 atoms): from 14 s (48 k-points, spin-polarised) to 44 s (144 k-points, spin-polarised, light settings) on 4 vCPUs (Intel Xeon), summing to 3.3 min.", "r²SCAN single point, 9 runs: from 11 s (12 atoms, 480 k-points) to 25 s (24 atoms, 72 k-points, spin-polarised, light settings) on 16 vCPUs, summing to 2.3 min.", "r²SCAN relaxation, 3 runs (12 atoms, 5 steps): from 16 s (200 k-points, spin-polarised) to 22 s (480 k-points) on 16 vCPUs (AMD EPYC), summing to 58 s.", "r²SCAN single point with band energies (12 atoms, 216 k-points, bands at 214 k-points): 13 s on 16 vCPUs (AMD EPYC).", "Together these used 69 vCPU-minutes."]}}